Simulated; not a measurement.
{"formula": "Zr2Au2Zn15", "space_group": "R-3m", "property": "Bader charges", "method": {"name": "r²SCAN, with Bader's analysis of the density", "program": "our DFT code", "known_error": "In our tests on over 100 crystals, our DFT code's and VASP's mean charges of an element differed by 0.01 e in the median, and by about 0.3 e at most, in perchlorates, where our DFT code's match a calculation with all the electrons."}, "notes": ["Sites are numbered by element in the order of the structure's list, and are given only where an element's atoms differ by 0.05 e or more.", "A Bader charge is not an oxidation state: in a salt it's usually smaller, and in an alloy it also counts how the atoms share the space.", "Our own script averages the atoms' charges, and gives any maximum of the density on a bond between two like atoms of a non-metal or metalloid to those atoms.", "Electrons between the atoms, as in an electride, count as an atom's unless the density has a maximum there.", "The values leave out spin–orbit coupling."], "structure": {"cell": {"a": 8.785, "c": 12.848}, "sites": [["Zr", "6c", 0, 0, 0.3424], ["Au", "6c", 0, 0, 0.1115], ["Zn", "9d", 0.5, 0, 0.5], ["Zn", "18f", 0.3018, 0, 0], ["Zn", "18h", 0.1596, 0.8404, 0.4853]], "relaxed_in": "r²SCAN", "starting_structure": "a calculated one from the Alexandria database"}, "values": {"mean_charges_e": {"Zr": 1.51, "Au": -0.9, "Zn": -0.08}, "charges_of_unlike_sites_e": {"Zn1": 0.09, "Zn2": -0.12, "Zn3": -0.13}, "mean_basin_volumes_Å3": {"Zr": 16.5, "Au": 21.0, "Zn": 14.1}}, "ground_state": {"method": "r²SCAN", "program": "our DFT code", "energy_above_hull_meV_per_atom": 3, "magnetic_order": "none"}, "run_times": {"this_property": ["Our DFT code, r²SCAN single point with Bader charges (19 atoms, 400 k-points): 21 s on 16 vCPUs (AMD EPYC)."]}}